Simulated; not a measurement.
{"formula": "Li4Pa3PuS8", "space_group": "R-3m", "property": "band gap", "method": {"name": "HSE06, without phonons or spin–orbit coupling", "program": "dft", "known_error": "In our tests HSE06 left no gap in two magnets that are measured to have one of about 1 eV or more."}, "notes": ["The calculation keeps the crystal's symmetry, so it could miss a gap that needs orbitals or charges to order, or atoms to pair.", "The remaining notes are on the crystal's structure and ground state.", "Few compounds of Pa have been made, so a missing competing phase is likelier than usual.", "A partly filled 5f shell has several states in r²SCAN, and a calculation can end in one that is up to 0.1 eV per atom above the lowest, with another gap and another ranking of the magnetic orders.", "The ground state's moments on protactinium and plutonium are the spins alone, without the orbital moments that spin–orbit coupling brings. The real moments on protactinium and plutonium, and their order, may be quite different, or they may vanish.", "r²SCAN puts the filled 5f levels of protactinium and plutonium too high and the empty ones too low, so the real gap may be much wider than r²SCAN's.", "r²SCAN can choose the wrong magnetic order, or give one to a crystal that really has none."], "caution": "Some of these results are doubtful; see the notes after them.", "values": {"band_gap_eV": 0.0}, "structure": {"cell": {"a": 7.753, "c": 19.128}, "sites": [["Li", "3a", 0, 0, 0], ["Li", "9e", 0.5, 0, 0], ["Pa", "9d", 0.5, 0, 0.5], ["Pu", "3b", 0, 0, 0.5], ["S", "6c", 0, 0, 0.2542], ["S", "18h", 0.164, 0.836, 0.0801]], "relaxed_in": "r²SCAN", "starting_structure": "a calculated one from the Alexandria database"}, "ground_state": {"method": "r²SCAN", "program": "dft", "energy_above_hull_meV_per_atom": 52, "band_gap_eV": 0.06, "magnetic_order": "antiferromagnetic"}, "notes_on_the_results": {"notes": ["The valence and conduction bands overlap, by at least 0.27 eV.", "HSE06's state is the lower of two that were found with the d or f orbitals filled differently, by 9 meV per atom."]}, "run_times": {"this_property": ["HSE06 single point with band energies (32 atoms, 16 k-points, bands at 5 k-points, spin-polarised): 19 min on 16 vCPUs (Intel Xeon).", "HSE06 single point with band energies (32 atoms, 16 k-points, bands at 5 k-points, spin-polarised): 26 min on 32 vCPUs (Intel Xeon).", "PBEsol+U single point, 2 runs (32 atoms, 4 k-points, spin-polarised): 26 to 45 s each on 4 vCPUs (Intel Xeon).", "PBEsol+U search for the lowest filling of the orbitals (32 atoms, 4 k-points, spin-polarised, light settings): 2.4 min on 4 vCPUs (Intel Xeon).", "Together these used 19 vCPU-hours."]}}